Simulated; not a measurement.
{"formula": "Nd3BeCrS7", "space_group": "P6_3", "property": "surface energy and band edges", "of": {"face": "(1 0 -1 0)", "termination": "Nd, with S at 1.12 Å, S at 1.63 Å and BeS at 2.35 Å beneath it as cut"}, "method": {"name": "r²SCAN on a slab, with HSE06 for the band edges that are marked so", "program": "our DFT code", "known_error": "Magnets with a gap are untested, and on ten faces of other crystals ionisation energies were on average 0.8 eV too low in r²SCAN and 0.4 eV off in HSE06, and up to 1.7 and 1.1 too low."}, "notes": ["The slab was started in the crystal's magnetic order, and no other was tried at the face.", "The moments are sizes, for each element's outermost atoms, however deep those lie. Each is within a sphere whose radius is about 0.4 of its atom's shortest bond, so a change in that bond at the face changes the value by that alone.", "The cut isn't flat, but goes round some atoms.", "The cut breaks 16.7 Nd–S (2.96 to 3.00 Å) bonds per nm², for the two new faces together.", "The slab's atoms weren't shaken in DFT, so any distortion that orders the orbitals at the face may have been missed. In our tests with a U on six faces whose ions have a choice of orbitals, shaking lowered two surface energies, by 12 and 23%.", "The band edges leave out the 4f levels of Nd, which may really lie in the gap and set the ionisation energy or the affinity.", "The slab is bare and stoichiometric. A learned potential (PET-OMat) chose its cut and starting positions, from which r²SCAN relaxed it, with its middle held. A reconstruction may have been missed.", "The remaining notes are on the crystal's structure and ground state.", "Nd is calculated as trivalent, with its 4f electrons held in the core, so their moment and levels are left out. Its PAW file is pslibrary's, regenerated with an added f projector that was set by agreement with VASP.", "r²SCAN can choose the wrong magnetic order, or give one to a crystal that really has none."], "caution": "The crystal's structure or ground state is in some doubt; see the notes after the results.", "structure": {"cell": {"a": 9.897, "c": 6.065}, "sites": [["Nd", "6c", 0.1518, 0.3926, 0], ["Be", "2b", "1/3", "2/3", 0.4134], ["Cr", "2a", 0, 0, 0.3169], ["S", "2b", "1/3", "2/3", 0.76], ["S", "6c", 0.0873, 0.22, 0.5725], ["S", "6c", 0.1056, 0.5823, 0.2858]], "relaxed_in": "r²SCAN", "starting_structure": "a calculated one from the Materials Project", "slab": {"atoms": 72, "thickness_A": 25.7, "surface_cell": {"a": 6.07, "b": 9.9, "gamma": 90.0}}}, "values": {"surface_energy_J_per_m2": 0.91, "ionisation_energy_eV": 2.75, "electron_affinity_eV": 1.28, "ionisation_energy_hse06_eV": 3.0, "electron_affinity_hse06_eV": 0.89, "gap_at_face_eV": 1.47, "tensile_surface_stress_averaged_over_directions_N_per_m": 0.4, "outer_atoms_move_out_from_slab_middle_A": {"Nd": -0.27}, "moment_within_spheres_of_topmost_atoms_μB": {"Cr": 2.65}, "their_moment_within_spheres_in_the_crystal_μB": {"Cr": 2.66}}, "ground_state": {"method": "r²SCAN", "program": "our DFT code", "energy_above_hull_meV_per_atom": 32, "magnetic_order_without_4f_moments": "antiferromagnetic"}, "notes_on_the_results": {"notes": ["The remaining notes are on the crystal's structure and ground state.", "Without a U, the gap in r²SCAN of a compound with moments on an open d shell can be several times too narrow."]}, "run_times": {"this_property": ["The learned potential PET-OMat, first guess at the structure, which DFT may not use (24 atoms): 9 s on 4 vCPUs (AMD EPYC).", "The learned potential PET-OMat, screening and relaxations of candidate slabs, 6 runs: from 55 s (at most 96 atoms, 1 face) to 6.8 min (at most 96 atoms, 13 faces) on 16 vCPUs, summing to 16 min.", "Our DFT code, r²SCAN single point, 19 runs (spin-polarised): from 13 s (24 atoms, 36 k-points) to 6.5 min (120 atoms, 9 k-points, cell with vacuum) on 16 vCPUs (AMD EPYC), summing to 40 min.", "Our DFT code, r²SCAN single point (120 atoms, 25 k-points, spin-polarised, cell with vacuum): 13 min on 32 vCPUs (AMD EPYC).", "Our DFT code, r²SCAN relaxation in a fixed cell, 4 runs (spin-polarised, cell with vacuum): from 62 s (48 atoms, 6 k-points, 6 steps) to 4.0 min (120 atoms, 4 k-points, 6 steps) on 16 vCPUs (AMD EPYC), summing to 10 min.", "Our DFT code, r²SCAN single point with band energies, 3 runs (spin-polarised): from 12 s (24 atoms, 36 k-points, bands at 1 k-point) to 7.4 min (120 atoms, 9 k-points, bands at 14 k-points, cell with vacuum) on 16 vCPUs (AMD EPYC), summing to 11 min.", "Our DFT code, HSE06 single point with band energies (24 atoms, 36 k-points, bands at 1 k-point, spin-polarised): 12 min on 16 vCPUs (AMD EPYC).", "Our DFT code, HSE06 single point (48 atoms, 4 k-points, spin-polarised, cell with vacuum): 58 min on 16 vCPUs (AMD EPYC).", "Our DFT code, HSE06 single point (72 atoms, 4 k-points, spin-polarised, cell with vacuum): 62 min on 32 vCPUs (AMD EPYC).", "Together these used 79 vCPU-hours.", "These runs were for 5 cuts of its faces together."]}}